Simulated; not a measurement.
{"formula": "Ba4Bi2O", "space_group": "I4/mmm", "property": "Raman spectrum", "method": {"name": "harmonic modes at Γ, from force constants by displacements in r²SCAN+rVV10, and Born charges and Raman tensors by perturbation theory in r²SCAN, with Placzek's formula for a powder's areas at 532 nm and 300 K, off resonance", "program": "The DFT code, with our own scripts for the modes, their symmetries and their areas", "known_error": "In our tests on 40 insulators, half of 110 measured Raman lines were met within 1.4%, and nine in ten within 7%; none of those crystals had an imaginary mode at Γ."}, "notes": ["Strongest means of largest area. Widths aren't calculated, and a narrow line may stand taller.", "The vibrations are calculated without spin–orbit coupling, which can shift them with such heavy atoms.", "The remaining notes are on the crystal's structure and ground state.", "The ground state's two gaps alone don't show whether spin–orbit coupling has inverted the bands.", "Without spin–orbit coupling, the gap in r²SCAN+rVV10 of a compound of Pb, Bi or Po can be far wider than the real one, as it is in PbTe and Bi₂Te₃.", "With spin–orbit coupling a gap in r²SCAN+rVV10 is usually too narrow, unless the bands are inverted, so it needn't be nearer the real one than the gap without."], "caution": "Some of these results are doubtful; see the notes after them.", "structure": {"cell": {"a": 5.285, "c": 18.475}, "sites": [["Ba", "4c", 0, 0.5, 0], ["Ba", "4e", 0, 0, 0.1693], ["Bi", "4e", 0, 0, 0.3615], ["O", "2a", 0, 0, 0]], "relaxed_in": "r²SCAN+rVV10", "starting_structure": "a calculated one from the Open Quantum Materials Database"}, "values": {"lines_allowed_by_symmetry": 4, "strongest_line_cm-1": null, "strongest_line_percent_of_area": null, "strongest_line_efficiency_1e-9_per_cm_per_sr": null, "total_efficiency_1e-9_per_cm_per_sr": null, "lines": [{"frequency_cm-1": 47, "symmetry": "Eg", "area_percent_of_strongest": null, "kinetic_energy_and_motion": "Bi 69%, Ba 31%"}, {"frequency_cm-1": 73, "symmetry": "Eg", "area_percent_of_strongest": null, "kinetic_energy_and_motion": "Ba 69%, Bi 31%"}, {"frequency_cm-1": 77, "symmetry": "A1g", "area_percent_of_strongest": null, "kinetic_energy_and_motion": "Bi 59%, Ba 41%"}, {"frequency_cm-1": 86, "symmetry": "A1g", "area_percent_of_strongest": null, "kinetic_energy_and_motion": "Ba 59%, Bi 41%"}], "optical_modes_by_where_symmetry_allows_them": {"Raman": "2A1g + 2Eg", "infrared": "3A2u + 4Eu", "neither Raman nor infrared": "B2u"}, "mean_electronic_permittivity": 8.93}, "ground_state": {"method": "r²SCAN+rVV10", "program": "dft", "energy_above_hull_meV_per_atom": 0, "magnetic_order": "none"}, "notes_on_the_results": {"notes": ["Its lines under 50 cm⁻¹ aren't counted among the strongest, in the shares or in the efficiencies. They lie close to the laser's own line, and their areas go nearly as the inverse square of an unsure frequency. As calculated, and in percent of the strongest line above 50 cm⁻¹, the area is under 1 at 47 cm⁻¹.", "By the unsettled areas, the line of largest area above 50 cm⁻¹, at 73 cm⁻¹ and of symmetry Eg, has an efficiency of 1791 × 10⁻⁹ per cm and steradian, and 39% of the area of all the lines above 50 cm⁻¹. Together, they have 4642 × 10⁻⁹ per cm and steradian.", "The line at 86 cm⁻¹ is 81% as strong as the strongest, so a small error could make them change places.", "No strongest line or area counts as a value, since the structure is unstable as calculated.", "For the three strongest lines above 50 cm⁻¹ by the unsettled areas, the sites with at least 15% of the kinetic energy are: Ba2 (69%) and Bi (31%) in the Eg line at 73 cm⁻¹; Ba2 (59%) and Bi (41%) in the A1g line at 86 cm⁻¹; Bi (59%) and Ba2 (41%) in the A1g line at 77 cm⁻¹. An element's sites are numbered in the structure's order.", "With a least direct gap of only 0.84 eV in r²SCAN+rVV10, the Raman strengths are rough, and in our test a gap of 1.2 eV gave ZnO the wrong strongest line. They grow fast as a gap narrows, so any error in the gap shows in them, and a laser of 2.33 eV that is near the real gap, or above it, gives other strengths, by resonance.", "An imaginary frequency means that in r²SCAN+rVV10 the crystal would distort along that vibration. Moving the atoms along the vibration at 79i cm⁻¹ would lower the space group to I4mm.", "An imaginary mode, A2u at 79i cm⁻¹, isn't Raman-active, and so isn't among the lines.", "Its harmonic spectrum, by frozen waves, has a mode of 79i cm⁻¹ at Γ, so the crystal may distort at 0 K, and all of this is for the undistorted structure."]}, "run_times": {"this_property": ["r²SCAN+rVV10 finite-difference Γ-point phonons with their ground state (7 atoms, 100 k-points): 32 s on 16 vCPUs (AMD EPYC).", "r²SCAN DFPT permittivity and Born charges with their ground state (7 atoms, 100 k-points, 600-point k-mesh for the density and further k-points of its own for the field's response): 50 s on 16 vCPUs (AMD EPYC).", "r²SCAN DFPT Raman tensors and χ⁽²⁾ with their ground state (7 atoms, 5×5×5 k-mesh, 12×12×12 k-mesh for the density and further k-points of its own for the field's response): 8.2 min on 16 vCPUs (Intel Xeon).", "Together these used 2.6 vCPU-hours."]}}